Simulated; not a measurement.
{"formula": "Y2SnSe4", "space_group": "C2/m", "property": "Seebeck coefficient against doping and temperature", "of": {"carriers": "electrons"}, "method": {"name": "Boltzmann equation at a constant relaxation time, on r²SCAN's bands with spin–orbit coupling and without rVV10", "program": "The DFT code and BoltzTraP2 26.3.1", "known_error": "In our tests on 18 doped crystals with gaps under 1 eV in r²SCAN, it missed 76 measured coefficients by 24 μV/K in the median, and nine in ten by under 100."}, "notes": ["BoltzTraP2 interpolated the bands from 512 k-points that symmetry leaves distinct, and misses further points near the edges by about 1 meV.", "Each mass is that of one parabolic band with as many electrons and the same conductivity or Seebeck coefficient. Those are of the electrons alone, and count the undoped crystal's own among them.", "The values without an axis are for grains of all orientations side by side. In so low a symmetry the axes are the conductivity's principal ones, which are found anew at each doping and temperature.", "While one sign of carrier conducts, the coefficient depends on how the relaxation time changes with energy, and not on its length. The second set of values has scattering in proportion to the density of states, which in doped crystals missed measurements by more, nearly always falling short, and sometimes had the wrong sign.", "The highest power factor is sought among the dopings of 10¹⁷ to 10²¹ per cm³ that give the coefficient the carriers' own sign, and leave the Fermi level within 0.5 eV of the gap.", "Doping only moves the Fermi level in the static crystal's bands, which is crude at 10²¹ per cm³. Phonon drag and polarons are left out, and whether the crystal can be so doped or so heated isn't calculated."], "caution": "Some of these results are doubtful; see the notes after them.", "structure": {"cell": {"a": 15.382, "b": 4.127, "c": 7.139, "beta": 115.51}, "sites": [["Y", "4i", 0.2691, 0, 0.2793], ["Sn", "2a", 0, 0, 0], ["Se", "4i", 0.1291, 0, 0.4522], ["Se", "4i", 0.3577, 0, 0.0036]], "relaxed_in": "r²SCAN+rVV10", "starting_structure": "a calculated one from the Alexandria database"}, "values": {"net_doping_per_cm3": [1e+18, 1e+19, 1e+20, 1e+21], "seebeck_coefficient_microvolt_per_K": {"300 K": [-546, -349, -164, -38], "600 K": [-632, -434, -240, -74], "900 K": [-552, -478, -284, -105]}, "seebeck_coefficient_with_scattering_by_density_of_states_microvolt_per_K": {"300 K": [-490, -296, -123, -24], "600 K": [-583, -386, -197, -52], "900 K": [-334, -432, -243, -75]}, "seebeck_coefficient_by_axis_microvolt_per_K": {"best conducting": {"300 K": [-545, -349, -166, -37], "600 K": [-632, -435, -241, -72], "900 K": [-544, -477, -282, -100]}, "second": {"300 K": [-539, -343, -160, -41], "600 K": [-629, -432, -239, -78], "900 K": [-561, -479, -285, -108]}, "third": {"300 K": [-559, -361, -168, -37], "600 K": [-634, -436, -241, -74], "900 K": [-555, -480, -285, -108]}}, "conductivity_over_relaxation_time_1e18_per_ohm_m_s": {"300 K": [0.055, 0.55, 5.6, 50], "600 K": [0.054, 0.54, 5.4, 48], "900 K": [0.063, 0.52, 5.1, 46]}, "conductivity_over_relaxation_time_by_axis_1e18_per_ohm_m_s": {"best conducting": {"300 K": [0.07, 0.7, 7.1, 65], "600 K": [0.07, 0.7, 6.9, 62], "900 K": [0.081, 0.66, 6.6, 58]}, "second": {"300 K": [0.058, 0.58, 5.7, 50], "600 K": [0.055, 0.55, 5.5, 49], "900 K": [0.063, 0.53, 5.2, 47]}, "third": {"300 K": [0.037, 0.37, 4.0, 35], "600 K": [0.038, 0.38, 3.8, 34], "900 K": [0.045, 0.37, 3.6, 33]}}, "undoped_seebeck_coefficient_microvolt_per_K": {"600 K": -134, "900 K": -108}, "undoped_seebeck_coefficient_with_scattering_by_density_of_states_microvolt_per_K": {"600 K": 387, "900 K": 246}, "undoped_seebeck_coefficient_by_axis_microvolt_per_K": {"best conducting": {"600 K": -67, "900 K": -75}, "second": {"600 K": -230, "900 K": -133}, "third": {"600 K": -140, "900 K": -137}}, "undoped_conductivity_over_relaxation_time_1e18_per_ohm_m_s": {"600 K": 0.00099, "900 K": 0.035}, "undoped_conductivity_over_relaxation_time_by_axis_1e18_per_ohm_m_s": {"best conducting": {"600 K": 0.0013, "900 K": 0.046}, "second": {"600 K": 0.00091, "900 K": 0.033}, "third": {"600 K": 0.00071, "900 K": 0.024}}, "undoped_carriers_of_each_sign_per_cm3": {"600 K": 9800000000000000.0, "900 K": 3.6e+17}, "fermi_level_above_the_conduction_band_bottom_eV": {"300 K": [-0.09, -0.03, 0.04, 0.24], "600 K": [-0.25, -0.13, 0.0, 0.23], "900 K": [-0.41, -0.24, -0.05, 0.21]}, "conductivity_mass_in_electron_masses": {"300 K": [0.51, 0.51, 0.5, 0.56], "600 K": [0.52, 0.52, 0.52, 0.59], "900 K": [0.54, 0.54, 0.55, 0.61]}, "seebeck_mass_in_electron_masses": {"300 K": [1.5, 1.5, 1.5, 1.3], "600 K": [1.5, 1.5, 1.5, 1.3], "900 K": [1.4, 1.4, 1.4, 1.3]}, "highest_power_factor_over_relaxation_time_1e10_W_per_m_K2_s": {"300 K": 16, "600 K": 38, "900 K": 58}, "doping_at_that_power_factor_per_cm3": {"300 K": 2e+20, "600 K": 3e+20, "900 K": 4e+20}, "seebeck_coefficient_at_that_power_factor_microvolt_per_K": {"300 K": -130, "600 K": -153, "900 K": -163}, "gap_of_these_bands_eV": 0.92}, "ground_state": {"method": "r²SCAN+rVV10", "program": "dft", "energy_above_hull_meV_per_atom": 70, "magnetic_order": "none"}, "notes_on_the_results": {"notes": ["The undoped crystal's own electrons and holes change the coefficient by 10 μV/K or more up to 10¹⁸ per cm³ at 900 K, and the second set's often at heavier doping and lower temperature too. Those values hang on the gap, and on giving electrons and holes the same relaxation time. r²SCAN usually makes a gap too narrow. HSE06 gives these bands a gap of 1.20 eV.", "The bands have a gap of 0.92 eV, against a gap of 0.94 eV without spin–orbit coupling.", "Within 0.3 eV of their bottom, the conduction bands have minima at Γ (one valley) and at the zone-boundary point k = (0.5, 0.5, −0.5) (2 valleys, 0.01 eV higher). Here k is in the reciprocal axes of the conventional cell. Valleys with a barrier of under 15 meV between them count as one.", "The undoped values hang on the gap, and the coefficient above all on the assumption that electrons and holes have the same relaxation time. At 600 and 900 K the two sets disagree even in its sign, so the bands alone don't settle it. At 600 K they hold only for a perfect crystal, since a real one's defects can outnumber so few carriers. At 300 K the gap is too wide for the sums to give them.", "The remaining notes are on the crystal's structure and ground state.", "At its size, the gap in r²SCAN+rVV10 is typically 20 to 40% too narrow, by our tests, and can be under half the real one."]}, "run_times": {"this_property": ["r²SCAN single point, 2 runs (7 atoms): 9 s (48 k-points) and 19 s (192 k-points) on 4 vCPUs (AMD EPYC).", "r²SCAN single point with band energies (7 atoms, 135 k-points, bands at 204 k-points): 13 s on 16 vCPUs (AMD EPYC).", "r²SCAN single point with band energies (7 atoms, 135 k-points, bands at 52 k-points): 17 s on 4 vCPUs (AMD EPYC).", "r²SCAN+SOC single point with band energies, 3 runs (7 atoms, 96 k-points): from 24 s (bands at 60 k-points) to 74 s (bands at 261 k-points) on 16 vCPUs (Intel Xeon), summing to 2.4 min.", "BoltzTraP2, band interpolation and Boltzmann transport (7 atoms, 5 bands, 512 irreducible k-points): 4 s on 4 vCPUs (AMD EPYC).", "BoltzTraP2, band interpolation and search for valleys (7 atoms, 5 bands, 512 irreducible k-points): 3 s on 4 vCPUs (AMD EPYC).", "Together these used 46 vCPU-minutes."]}}